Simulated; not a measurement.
{"material": "amorphous Ta₄₈Si₂₃Hf₂₀Al₉ oxide", "family": "amorphous high-κ oxides", "design": {"base": "Ta", "second": "Si", "second_percent": 23, "third": "Hf", "third_percent": 20, "fourth": "Al", "fourth_percent": 9, "nitrogen": 0}, "nominal_atomic_percent": {"Al": 2.82, "Hf": 6.26, "O": 68.7, "Si": 7.2, "Ta": 15.02}, "method": "One cell of this glass, which learned potentials quenched from the melt and DFT then relaxed. One cell's values scatter about the glass's. Springs kept the hot anions from pairing. So fast a quench leaves more disorder than a real glass has, and the composition may really crystallise or unmix. VASP then calculated the cells in r²SCAN+rVV10 at one k-point, without spin. A cell counts as relaxed if no force is over 0.15 eV/Å. A learned potential proposes how the ions follow a strain or a field, and directions in which it slides are pinned. That can leave one cell's modulus a fifth too high. The moduli are Voigt's averages, an upper bound. Neighbours are counted within 1.32 times the cation's usual distance to its three nearest anions, and their means are over the cations. The mean bond length averages each kind of bond's median. The formation energy is from the elements' crystals and molecules, whose runs had their own cutoff and k-meshes, with no correction. The electrons' responses are plain r²SCAN's. The spectrum is of independent electrons on a finer mesh, with the empty bands raised by HSE06's shift. Tauc's line is fitted where α is 30,000 to 200,000 per cm, and no gap is given where it ends well below the cells' lowest transitions. The index is at 633 nm, from ε∞ in a finite field, with that spectrum's dispersion.", "check_against_measurements": {"summary": "Against measurements on dense films and bulk glasses of oxides and oxynitrides, this method's mean error, and its root-mean-square error in a change, were: density 1% low and 5% (45 cases); Young's modulus 18% low and 21% (29 cases); index 1% high and 3% (34 cases); dielectric constant κ 3% low and 37% (76 cases); Tauc gap 13% low and 23% (31 cases, and 1 with no value). Over amorphous materials of all sorts, they were 1% high and 2% for 50 bond lengths, and 1% high and 13% for 53 coordination numbers. No formation energy or thermal conductivity was compared.", "properties": {"density": {"bar": "met", "least_change_taken_as_resolved": "12%"}, "Young's modulus": {"bar": "missed, with an error in a change of 21% (23% among films), against a bar of 11% and 64% for predicting no change", "least_change_taken_as_resolved": "26%"}, "refractive index": {"bar": "missed, with an error in a change of 4.1% among films, against a bar of 3.5% and 19% for predicting no change", "least_change_taken_as_resolved": "7%"}, "dielectric constant κ": {"bar": "missed, with an error in a change of 37% (45% among films), against a bar of 15% and 90% for predicting no change", "least_change_taken_as_resolved": "57%"}, "Tauc gap": {"bar": "missed, with an error in a change of 23%, against a bar of 9% and 39% for predicting no change", "least_change_taken_as_resolved": "26%"}, "mean bond length": {"bar": "missed, with an error in a change of 2.7% among films, against a bar of 2% and 22% for predicting no change", "least_change_taken_as_resolved": "4%"}, "mean coordination number": {"bar": "missed, with an error in a change of 13% (15% among films), against a bar of 10% and 69% for predicting no change", "least_change_taken_as_resolved": "17%"}}}, "atoms_in_the_cell": {"Al": 3, "Hf": 6, "O": 68, "Si": 7, "Ta": 15}, "density_g_per_cm3": 5.989, "youngs_modulus_gpa": 70.193, "mean_coordination": 5.032, "mean_bond_length_angstrom": 1.896, "formation_energy_ev_per_atom": -3.1, "static_dielectric_constant": 11.209, "refractive_index": 1.865, "tauc_gap_ev": 4.934, "bulk_modulus_gpa": 52.69, "shear_modulus_gpa": 27.462, "electronic_dielectric_constant": 3.369, "hse06_gap_between_levels_at_gamma_ev": 4.667, "failures": [], "structure_from_the_learned_potential": {"cubic_cell_side_angstrom": 11.245, "positions_angstrom": {"Al": [[2.531, 6.65, 2.846], [7.99, 5.166, 6.392], [2.495, 1.262, 4.019]], "Hf": [[7.031, 5.33, 9.125], [3.985, 2.364, 8.16], [11.004, 6.559, 1.688], [6.194, 9.795, 2.379], [1.561, 9.824, 1.828], [5.065, 10.952, 6.064]], "O": [[7.388, 5.164, 3.093], [2.084, 2.258, 7.439], [8.392, 4.279, 7.927], [7.108, 1.601, 11.031], [7.975, 2.704, 3.838], [10.636, 0.927, 8.225], [5.282, 8.088, 8.411], [5.823, 3.468, 9.051], [3.43, 7.74, 3.802], [6.39, 1.436, 5.401], [9.929, 6.798, 3.335], [5.116, 9.692, 4.119], [3.506, 5.28, 2.452], [4.59, 3.179, 6.522], [6.105, 7.672, 3.256], [8.827, 3.393, 1.641], [11.199, 10.676, 5.729], [5.204, 7.363, 5.742], [10.38, 8.195, 0.615], [9.437, 5.626, 5.604], [9.842, 2.826, 10.206], [8.004, 8.71, 1.913], [5.337, 8.999, 0.609], [0.856, 4.77, 5.683], [11.237, 3.952, 8.273], [3.536, 10.102, 9.581], [0.524, 7.678, 5.65], [10.016, 0.833, 3.881], [10.149, 8.837, 7.308], [3.004, 10.61, 0.898], [9.807, 5.532, 9.848], [4.519, 1.485, 10.318], [1.219, 2.143, 4.819], [6.552, 9.398, 6.542], [2.986, 2.244, 2.636], [6.879, 4.094, 5.732], [8.94, 6.093, 1.045], [7.462, 4.332, 10.805], [11.142, 6.503, 7.798], [8.674, 10.774, 0.247], [5.118, 5.777, 9.818], [1.369, 8.752, 8.075], [6.141, 6.558, 0.86], [8.038, 1.56, 8.579], [4.27, 3.637, 0.425], [5.464, 0.123, 1.435], [3.71, 9.537, 6.752], [7.558, 11.0, 3.288], [7.258, 7.197, 9.868], [6.167, 10.446, 9.947], [1.596, 7.771, 1.752], [11.154, 4.744, 0.907], [10.627, 9.677, 3.158], [0.998, 5.89, 3.296], [3.539, 7.591, 10.266], [3.18, 4.012, 9.096], [4.879, 0.659, 7.727], [0.104, 10.614, 0.844], [8.59, 0.081, 6.121], [1.218, 5.799, 9.912], [3.738, 0.644, 4.991], [7.125, 6.554, 7.234], [8.756, 10.302, 8.76], [10.119, 2.622, 6.413], [6.225, 3.241, 1.756], [3.033, 6.703, 7.831], [1.402, 11.103, 3.476], [5.103, 3.374, 4.004]], "Si": [[4.903, 8.056, 4.322], [11.171, 5.424, 8.984], [5.753, 3.016, 5.444], [0.234, 7.968, 7.249], [6.149, 7.917, 6.975], [7.567, 3.627, 2.6], [11.119, 10.92, 4.154]], "Ta": [[9.543, 2.639, 8.295], [3.08, 5.793, 9.408], [4.216, 3.584, 2.341], [7.48, 6.758, 2.068], [9.734, 9.704, 1.363], [9.913, 10.722, 7.276], [3.27, 8.735, 8.32], [5.542, 7.63, 10.48], [4.539, 10.979, 11.035], [9.52, 4.279, 0.118], [5.897, 3.001, 10.875], [7.748, 0.129, 9.924], [11.038, 6.151, 4.845], [0.763, 3.014, 6.368], [8.184, 0.972, 4.483]]}}, "structure_relaxed_by_dft": {"cubic_cell_side_angstrom": 11.261, "positions_angstrom": {"Al": [[2.519, 6.664, 2.85], [7.992, 5.179, 6.405], [2.501, 1.264, 4.033]], "Hf": [[7.051, 5.344, 9.142], [3.992, 2.36, 8.175], [11.006, 6.572, 1.684], [6.222, 9.814, 2.399], [1.567, 9.84, 1.852], [5.083, 10.97, 6.079]], "O": [[7.394, 5.166, 3.08], [2.09, 2.261, 7.459], [8.401, 4.285, 7.928], [7.128, 1.606, 11.039], [7.973, 2.708, 3.838], [10.657, 0.95, 8.209], [5.28, 8.1, 8.424], [5.844, 3.475, 9.055], [3.441, 7.751, 3.794], [6.405, 1.443, 5.418], [9.921, 6.81, 3.333], [5.133, 9.702, 4.133], [3.5, 5.294, 2.457], [4.594, 3.17, 6.53], [6.127, 7.681, 3.268], [8.836, 3.395, 1.635], [11.221, 10.686, 5.748], [5.203, 7.381, 5.755], [10.372, 8.203, 0.612], [9.433, 5.655, 5.618], [9.85, 2.826, 10.209], [8.019, 8.72, 1.918], [5.343, 9.018, 0.626], [0.846, 4.772, 5.689], [11.255, 3.956, 8.271], [3.55, 10.108, 9.609], [0.519, 7.692, 5.644], [10.039, 0.84, 3.898], [10.143, 8.841, 7.308], [3.021, 10.619, 0.924], [9.818, 5.533, 9.845], [4.532, 1.485, 10.341], [1.226, 2.143, 4.84], [6.566, 9.412, 6.56], [2.994, 2.244, 2.646], [6.883, 4.104, 5.746], [8.954, 6.089, 1.036], [7.474, 4.343, 10.815], [11.17, 6.517, 7.803], [8.687, 10.799, 0.26], [5.145, 5.798, 9.835], [1.367, 8.771, 8.067], [6.16, 6.581, 0.857], [8.047, 1.554, 8.577], [4.269, 3.658, 0.415], [5.498, 0.126, 1.442], [3.724, 9.564, 6.773], [7.584, 11.005, 3.314], [7.279, 7.224, 9.876], [6.185, 10.435, 9.976], [1.582, 7.79, 1.759], [11.171, 4.754, 0.897], [10.643, 9.699, 3.168], [0.982, 5.911, 3.297], [3.551, 7.604, 10.292], [3.205, 4.029, 9.087], [4.898, 0.658, 7.747], [0.118, 10.61, 0.844], [8.594, 0.075, 6.138], [1.221, 5.804, 9.922], [3.754, 0.641, 4.994], [7.118, 6.56, 7.246], [8.798, 10.319, 8.803], [10.117, 2.643, 6.401], [6.223, 3.233, 1.748], [3.049, 6.715, 7.861], [1.407, 11.128, 3.496], [5.114, 3.375, 4.005]], "Si": [[4.915, 8.063, 4.325], [11.193, 5.43, 8.986], [5.762, 3.019, 5.45], [0.224, 7.984, 7.246], [6.15, 7.927, 6.992], [7.57, 3.626, 2.593], [11.142, 10.941, 4.172]], "Ta": [[9.542, 2.65, 8.299], [3.097, 5.803, 9.444], [4.217, 3.593, 2.341], [7.506, 6.775, 2.075], [9.751, 9.724, 1.372], [9.926, 10.737, 7.289], [3.272, 8.747, 8.336], [5.566, 7.653, 10.502], [4.555, 10.982, 11.071], [9.53, 4.284, 0.114], [5.901, 3.003, 10.882], [7.76, 0.127, 9.945], [11.041, 6.157, 4.851], [0.756, 3.018, 6.39], [8.204, 0.982, 4.502]]}}, "run_times": ["melt and quench on the learned potential PET-MAD-S 1.6 (with VASP's single points, to correct its pressure), 6 runs (99 to 103 atoms): 3,544 to 5,161 s each on 4 vCPUs (Intel Xeon).", "r²SCAN+rVV10 relaxation in VASP, 6 runs (99 to 103 atoms): 296 to 1,775 s each on 16 vCPUs (AMD EPYC, Intel Xeon).", "r²SCAN response to a field in VASP, 4 runs (99 to 102 atoms): 954 to 1,862 s each on 16 vCPUs (AMD EPYC, Intel Xeon).", "r²SCAN+rVV10 force constants in VASP, 4 runs (99 to 102 atoms): 458 to 852 s each on 16 vCPUs (AMD EPYC, Intel Xeon).", "r²SCAN+rVV10 elastic constants in VASP, 6 runs (99 to 103 atoms): 681 to 1,559 s each on 16 vCPUs (AMD EPYC, Intel Xeon).", "HSE06 levels in VASP, 4 runs (99 to 102 atoms): 115 to 239 s each on 16 vCPUs (AMD EPYC, Intel Xeon).", "r²SCAN optical spectrum in VASP, 4 runs (99 to 102 atoms): 437 to 1,043 s each on 16 vCPUs (AMD EPYC, Intel Xeon)."]}